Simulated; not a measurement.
{"formula": "Sr2Ag5In4", "space_group": "Fmmm", "property": "orbital make-up of the electronic states", "method": {"name": "r²SCAN, with Löwdin's projections of the states", "program": "our DFT code", "known_error": "In our tests on 61 crystals, our DFT code and VASP agreed within 0.05 eV on a centre and 1 point on a share nine times in ten, but another choice of orbitals often changes a share by 10 to 60% of itself, and typically moves a centre by 0.1 eV, or by 0.3 for an early metal's d and 0.7 for a metal's p."}, "notes": ["Our DFT code projects the states on free atoms' orbitals, made orthogonal by Löwdin's method, and our own script averages over energy, so counts and shares are approximate.", "A shell's centre is the mean energy of the middle 80% of its filled states, over all its element's atoms, and its marks are the means around their 10% and 90% points. Its count includes its share of the bonds, so a formally empty shell has one too.", "Energies are from the Fermi level, and states are counted down to −12 eV, or −17 for In 5s and In 5p. A shell may have gaps between its marks, so its centre is a mean and needn't be a level. Weight in a distant band can pull a mark far out, and the centre too.", "Densities of states are of both spins, and are converged to about 5%, except beside narrow peaks and in dips. Those at the Fermi level are averaged over about 0.1 eV, so beside a steep edge they take in its tail.", "The rest of the states lies in shells that aren't named, such as most elements' outer s, or in no orbital, as between the atoms. Most metals' empty p shells aren't projected on, so their neighbours' counts and shares take in part of that weight.", "The empty d shell of Sr is projected on for the shares, and not for the counts.", "The d shell of Sr is wide enough to take in part of the neighbours' states, so its weight at the Fermi level can be too high.", "These states are calculated without spin–orbit coupling, which would split In 5p."], "values": {"filled_shells": {"Ag 4d": {"electrons_per_atom": 9.8, "centre_eV": -5.13, "lower_mark_eV": -6.0, "upper_mark_eV": -4.3}, "In 5s": {"electrons_per_atom": 1.4, "centre_eV": -5.77, "lower_mark_eV": -7.9, "upper_mark_eV": -1.5}, "In 5p": {"electrons_per_atom": 2.7, "centre_eV": -2.56, "lower_mark_eV": -6.0, "upper_mark_eV": -0.5}}, "states_at_the_fermi_level_per_eV_per_atom": 0.38, "mean_states_per_eV_per_atom_in_ranges_from_the_fermi_level": {"−1.5 to 0 eV": 0.37, "−0.3 to 0 eV": 0.35, "0 to 0.3 eV": 0.34, "0 to 1.5 eV": 0.4}, "shares_at_the_fermi_level_percent": {"In 5p": 48, "Sr 4d": 22, "In 5s": 6, "Ag 4d": 5, "the rest": 19}, "states_at_the_fermi_level_per_eV_per_atom_of_its_element": {"Sr 4d": 0.45, "Ag 4d": 0.042, "In 5s": 0.067, "In 5p": 0.5}}, "structure": {"cell": {"a": 5.949, "b": 10.386, "c": 17.831}, "sites": [["Sr", "8i", 0, 0, 0.3487], ["Ag", "4a", 0, 0, 0], ["Ag", "8e", 0.25, 0.25, 0], ["Ag", "8f", 0.25, 0.25, 0.25], ["In", "16m", 0, 0.1594, 0.1271]], "relaxed_in": "r²SCAN", "starting_structure": "a calculated one from the Alexandria database"}, "ground_state": {"method": "r²SCAN", "program": "our DFT code", "energy_above_hull_meV_per_atom": 71, "magnetic_order": "none"}, "notes_on_the_results": {"notes": ["Within 1.5 eV of the Fermi level the density of states, per eV and atom and averaged over about 0.1 eV, is highest (0.55) at +1.05 eV. Within 1.5 eV of the Fermi level it is lowest (0.29) at +0.30 eV."]}, "run_times": {"this_property": ["Our DFT code, r²SCAN single point with density of states, 2 runs (11 atoms, 7×7×7 k-mesh, 13×13×13 k-mesh for the density of states): 36 to 52 s each on 16 vCPUs (AMD EPYC).", "Of these, the runs added for the analysis of the shells (methods run: r²SCAN) used 14 vCPU-minutes.", "Of these, the runs added for the analysis of the Fermi level (methods run: r²SCAN) used 9.6 vCPU-minutes.", "A calculation may also rest on runs that weren't added for it."]}}